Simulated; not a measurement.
{"material": "amorphous SiO₂/largely crystalline HfO₂ with an oxide layer of 50% Mg and 50% Sc, at 10.9×10¹⁴ cations/cm²", "family": "thinner and thicker dipole layers between amorphous silica and largely crystalline hafnia", "design": {"dopant": "Sc", "codopant": "Mg", "share": 50, "cations": 12}, "added_cations_1e14_per_cm2": {"Mg": 5.44, "Sc": 5.44}, "method": "Learned potentials made this structure. NEP89 quenched the two films, and PET-MAD relaxed them, and then, with every mass set to 25 u, melted the middle of the stack at 5000 K, held it at 3200 K for 4.5 ps, cooled it to 1400 K in 9 ps and then to 100 K, and relaxed it. r²SCAN at 500 eV (PAW, Γ point, dipole correction) then relaxed it for up to 12 steps, towards 0.12 eV/Å. Atoms tagged 0 stayed where the potentials put them, and those tagged 2 moved as one body. The undoped stacks' and crystalline oxides' values were calculated beforehand in the DFT code, with the same PAW files. A threshold shift is the vacuum step of a blank, which is the same stack with a layer of HfO₂, less this stack's. The blank's layer has as many cations as this one. What HSE06 adds to the blank is taken from a blank with eight. No cell was tested for whether bonds still join the silica to the hafnia.", "check_against_measurements": "At this dose the method failed its check. With La, Al and Y, mean shifts from the blank were 0.37 V off, where predicting no shift gives 0.29, though the three came out in the measured order. From the stack with no layer, which wasn't the check's zero, they were 0.20 V off. The measured values were interpolated or scaled from other doses, and the other elements and quantities are unchecked at this one. Measured with Mg alone, in other stacks: −0.2 V (Ritzenthaler et al., ICICDT 2015) and −0.5 V (Sato et al., VLSI Symposium 2008), both at unknown doses. Measured with Sc alone, in other stacks: −0.05 V for a whole film of its oxide, with fixed charge taken out (Adachi et al., ECS Transactions 11(4), 157, 2007).", "limits": "There is no silicon channel, gate metal or fixed charge, and the layer was put at the interface by hand. The potentials have no explicit long-range electrostatics. PET-MAD's energies favour large dipoles more than r²SCAN's do, so it probably exaggerates differences between layers. The slab's free faces can set its gap. The melt's height is fixed by an assumed volume for each oxide, which the added thickness mostly repeats.", "note": "This is one small glass. Its step scatters from glass to glass by 0.6 to 1.2 V, depending on the layer, so only the mean of many is a prediction. A state's shares are as the DFT code divides it among the atoms, and another division would give other shares.", "zero_of_the_shifts": "The blank only adds HfO₂ to HfO₂, which should shift nothing, yet its vacuum step lies 0.41 ± 0.05 V from that of the stack with no layer, for an unknown cause. So the zero of these shifts is unsure by about that much, and those from the blank were mostly more negative than the measured ones.", "threshold_shift_of_all_cells_V": {"mean": -0.558, "standard_error": 0.078, "cells": 127, "mean_from_the_stack_with_no_layer": -0.146}, "r2SCAN": {"vacuum_step_hafnia_less_silica_eV": -1.812, "slab_gap_eV": 3.818, "highest_filled_state_shares": {"Si": 0.03, "O": 0.93, "Hf": 0.0, "Sc": 0.02, "Mg": 0.02}, "lowest_empty_state_shares": {"Si": 0.05, "O": 0.49, "Hf": 0.07, "Sc": 0.26, "Mg": 0.13}, "threshold_shift_V": 0.148, "largest_force_left_eV_per_angstrom": 0.106, "dopants": {"Mg": {"effective_coordination_number": 4.04, "oxygen_bond_angstrom": 2.012, "share_of_its_oxygens_on_Si": 0.71, "share_of_its_oxygens_on_Hf": 0.19}, "Sc": {"effective_coordination_number": 4.54, "oxygen_bond_angstrom": 2.062, "share_of_its_oxygens_on_Si": 0.54, "share_of_its_oxygens_on_Hf": 0.46}}, "Si_O_Si_bridges": 39, "oxygens_on_one_Si": 18, "O_O_bonds": 0}, "structure_from_the_learned_potentials": {"cell_angstrom": [10.5, 10.5, 29.0], "elements": "Si O O Si O O O O O O O O O O Si O O O O Si O Si O Si O O O Si O O Si O Si Si O O O O O Si O O Si Si Si Si Si O O O O O O Si Si O O O Si Si Si Si O O O O O O Si Si O O O O O Hf O O Hf Hf O O O Hf Hf O Hf O Hf O O Hf O O O O O O O O O O Hf Hf O Hf O Hf Hf Hf O O Hf O O O O O O O O Hf O O O O O O Hf O O Hf O Hf Hf O Hf O Hf Hf Hf O O O O O Sc Sc Sc O O Sc Mg O Mg O O O Sc Mg Mg O O O Mg O O Sc Mg O O", "tags": "011000001100101101111111010100100110011011101011111001101100001100000110122221121212221222111222221221211121111121112211121121211222111122212122111111111111111111111111111", "positions_angstrom": [[5.218, 5.362, 7.914], [9.56, 8.564, 14.224], [8.936, 3.498, 9.357], [4.324, 3.213, 6.025], [1.137, 1.319, 5.841], [6.629, 0.207, 6.043], [0.399, 10.289, 7.995], [4.559, 6.758, 7.355], [3.344, 3.329, 10.117], [3.78, 9.774, 13.121], [2.836, 3.386, 5.383], [2.194, 7.564, 6.571], [0.827, 7.997, 9.772], [7.838, 1.337, 8.161], [2.2, 2.442, 9.296], [9.249, 6.163, 10.022], [4.456, 1.588, 6.154], [9.302, 9.481, 9.836], [6.725, 9.249, 13.952], [10.036, 10.103, 14.033], [5.393, 5.48, 9.482], [3.933, 10.253, 9.14], [0.058, 8.088, 16.497], [10.187, 4.108, 14.686], [0.028, 6.51, 5.422], [0.932, 0.114, 14.657], [10.154, 7.907, 7.576], [0.344, 6.534, 10.234], [5.563, 3.87, 5.149], [4.366, 4.037, 7.448], [4.213, 8.87, 11.858], [4.326, 9.26, 6.202], [7.028, 4.199, 5.851], [9.671, 4.868, 9.018], [0.75, 6.47, 11.852], [3.38, 8.829, 8.567], [7.637, 2.713, 6.059], [5.529, 7.952, 12.121], [4.389, 5.186, 14.843], [1.472, 2.885, 6.12], [5.633, 4.606, 12.602], [7.651, 9.378, 11.638], [7.021, 8.303, 12.648], [0.607, 7.782, 6.253], [4.214, 4.512, 13.403], [0.201, 0.11, 6.374], [8.885, 10.296, 11.167], [7.901, 6.946, 12.871], [3.68, 2.976, 13.124], [0.893, 3.505, 13.798], [9.951, 10.38, 12.408], [1.792, 2.91, 7.711], [9.182, 0.542, 6.062], [2.262, 6.787, 12.563], [7.919, 2.211, 9.533], [9.522, 5.233, 7.472], [6.486, 2.711, 10.015], [2.848, 0.926, 9.101], [10.381, 8.952, 8.808], [7.81, 1.194, 6.559], [5.103, 0.162, 6.595], [3.623, 8.076, 7.142], [0.789, 5.167, 9.451], [8.506, 1.282, 10.734], [5.194, 0.178, 8.203], [0.514, 9.245, 5.538], [6.644, 5.122, 7.146], [0.252, 3.848, 5.646], [9.777, 5.136, 5.885], [7.308, 10.086, 15.184], [1.059, 2.421, 10.424], [8.309, 4.967, 5.163], [1.696, 9.675, 18.271], [5.196, 8.426, 22.026], [5.197, 5.707, 21.842], [1.699, 6.962, 23.424], [1.698, 5.708, 21.842], [6.588, 3.456, 16.403], [8.673, 5.913, 19.711], [5.194, 1.706, 23.415], [5.149, 2.007, 18.178], [3.444, 0.413, 23.78], [3.335, 1.81, 19.88], [6.945, 9.544, 22.312], [10.446, 4.299, 22.33], [1.693, 3.181, 22.033], [3.459, 8.492, 18.284], [6.943, 2.853, 23.849], [8.693, 1.706, 23.418], [8.696, 3.184, 22.037], [6.502, 0.949, 15.499], [3.345, 3.265, 18.457], [6.941, 7.108, 19.913], [6.945, 8.108, 23.846], [1.689, 0.458, 21.829], [8.7, 5.712, 21.848], [8.693, 0.459, 21.829], [1.698, 8.428, 22.026], [3.459, 0.884, 15.278], [10.444, 2.853, 23.851], [5.194, 0.455, 21.828], [3.092, 8.312, 16.265], [3.446, 4.296, 22.322], [1.662, 0.623, 19.677], [8.653, 4.486, 18.264], [5.199, 5.986, 19.732], [3.448, 8.11, 23.844], [1.7, 5.87, 19.731], [6.89, 3.262, 18.528], [10.376, 3.295, 18.372], [10.307, 3.229, 16.124], [3.508, 7.101, 19.825], [5.197, 6.96, 23.425], [5.337, 7.13, 17.869], [1.753, 7.091, 18.089], [3.414, 4.576, 20.158], [6.943, 0.412, 23.785], [3.449, 5.665, 23.797], [1.585, 1.919, 17.882], [6.957, 1.801, 19.929], [3.377, 3.187, 16.435], [3.447, 9.544, 22.308], [6.92, 4.568, 20.168], [5.136, 4.569, 18.254], [6.947, 5.665, 23.802], [10.382, 1.841, 19.777], [8.697, 8.431, 22.034], [5.184, 9.716, 18.197], [8.677, 0.674, 19.713], [5.196, 3.18, 22.03], [10.454, 5.666, 23.805], [1.693, 1.706, 23.416], [1.61, 4.466, 18.238], [5.134, 0.617, 19.714], [6.944, 8.563, 18.434], [10.42, 7.051, 19.894], [10.448, 9.546, 22.31], [10.441, 0.411, 23.785], [8.699, 6.963, 23.43], [10.468, 8.502, 18.493], [6.946, 4.298, 22.327], [3.452, 9.807, 20.125], [3.444, 2.854, 23.846], [10.451, 8.109, 23.844], [7.195, 6.1, 15.469], [3.041, 7.773, 11.574], [8.715, 7.344, 15.932], [1.887, 2.049, 15.788], [5.61, 5.465, 16.387], [10.239, 5.765, 14.885], [8.602, 7.198, 17.996], [8.155, 2.375, 15.796], [9.896, 6.967, 13.245], [2.974, 5.312, 12.577], [7.239, 5.222, 13.675], [6.901, 9.798, 20.135], [8.538, 2.001, 17.849], [8.632, 3.762, 14.237], [1.595, 7.014, 16.029], [2.691, 9.557, 14.791], [4.943, 1.907, 16.23], [8.763, 9.712, 18.371], [7.422, 8.961, 16.341], [4.426, 9.931, 10.656], [4.04, 1.125, 13.456], [1.885, 7.445, 13.969], [10.426, 4.537, 20.144], [5.152, 3.948, 10.595], [1.864, 3.346, 11.951], [8.767, 0.388, 14.838], [10.481, 9.834, 20.203]]}, "structure_after_r2SCAN": {"cell_angstrom": [10.5, 10.5, 29.0], "elements": "Si O O Si O O O O O O O O O O Si O O O O Si O Si O Si O O O Si O O Si O Si Si O O O O O Si O O Si Si Si Si Si O O O O O O Si Si O O O Si Si Si Si O O O O O O Si Si O O O O O Hf O O Hf Hf O O O Hf Hf O Hf O Hf O O Hf O O O O O O O O O O Hf Hf O Hf O Hf Hf Hf O O Hf O O O O O O O O Hf O O O O O O Hf O O Hf O Hf Hf O Hf O Hf Hf Hf O O O O O Sc Sc Sc O O Sc Mg O Mg O O O Sc Mg Mg O O O Mg O O Sc Mg O O", "tags": "011000001100101101111111010100100110011011101011111001101100001100000110122221121212221222111222221221211121111121112211121121211222111122212122111111111111111111111111111", "positions_angstrom": [[5.218, 5.362, 7.914], [9.153, 8.409, 14.108], [8.826, 3.489, 9.399], [4.324, 3.213, 6.025], [1.137, 1.319, 5.841], [6.629, 0.207, 6.043], [0.399, 10.289, 7.995], [4.559, 6.758, 7.355], [3.194, 3.318, 10.106], [3.52, 9.562, 13.082], [2.836, 3.386, 5.383], [2.194, 7.564, 6.571], [0.767, 7.973, 9.789], [7.838, 1.337, 8.161], [2.115, 2.396, 9.27], [9.112, 6.183, 9.931], [4.456, 1.588, 6.154], [9.25, 9.48, 9.777], [6.425, 9.111, 13.715], [9.637, 9.948, 13.997], [5.368, 5.471, 9.484], [3.912, 10.257, 9.129], [-0.447, 7.883, 16.365], [9.787, 3.913, 14.563], [0.028, 6.51, 5.422], [0.515, -0.066, 14.662], [10.154, 7.907, 7.576], [0.202, 6.523, 10.19], [5.563, 3.87, 5.149], [4.366, 4.037, 7.448], [3.976, 8.73, 11.78], [4.326, 9.26, 6.202], [7.028, 4.199, 5.851], [9.561, 4.843, 9.01], [0.48, 6.419, 11.817], [3.38, 8.829, 8.567], [7.637, 2.713, 6.059], [5.288, 7.789, 11.912], [3.946, 5.044, 14.77], [1.472, 2.885, 6.12], [5.273, 4.46, 12.569], [7.46, 9.196, 11.43], [6.772, 8.15, 12.438], [0.607, 7.782, 6.253], [3.839, 4.345, 13.34], [0.201, 0.11, 6.374], [8.674, 10.206, 11.09], [7.603, 6.773, 12.719], [3.337, 2.802, 13.097], [0.534, 3.242, 13.77], [9.656, 10.278, 12.391], [1.792, 2.91, 7.711], [9.182, 0.542, 6.062], [1.985, 6.678, 12.521], [7.806, 2.193, 9.53], [9.522, 5.233, 7.472], [6.356, 2.695, 9.942], [2.83, 0.921, 9.058], [10.381, 8.952, 8.808], [7.81, 1.194, 6.559], [5.103, 0.162, 6.595], [3.623, 8.076, 7.142], [0.667, 5.124, 9.487], [8.288, 1.216, 10.741], [5.194, 0.178, 8.203], [0.514, 9.245, 5.538], [6.644, 5.122, 7.146], [0.252, 3.848, 5.646], [9.777, 5.136, 5.885], [6.853, 9.948, 15.004], [0.931, 2.301, 10.348], [8.309, 4.967, 5.163], [1.15, 9.486, 18.12], [4.638, 8.227, 21.855], [4.64, 5.508, 21.67], [1.142, 6.762, 23.252], [1.141, 5.509, 21.67], [6.09, 3.278, 16.234], [8.13, 5.722, 19.539], [4.636, 1.507, 23.244], [4.628, 1.81, 18.01], [2.886, 0.214, 23.608], [2.804, 1.609, 19.715], [6.387, 9.345, 22.141], [9.889, 4.1, 22.158], [1.136, 2.982, 21.862], [2.918, 8.31, 18.175], [6.385, 2.654, 23.678], [8.135, 1.507, 23.246], [8.138, 2.985, 21.865], [6.006, 0.81, 15.222], [2.805, 3.065, 18.284], [6.408, 6.917, 19.765], [6.387, 7.909, 23.674], [1.132, 0.258, 21.657], [8.142, 5.513, 21.676], [8.135, 0.26, 21.657], [1.14, 8.229, 21.854], [3.02, 0.717, 15.135], [9.886, 2.654, 23.679], [4.636, 0.256, 21.656], [2.602, 8.143, 16.183], [2.888, 4.097, 22.15], [1.115, 0.441, 19.504], [8.114, 4.291, 18.099], [4.668, 5.784, 19.566], [2.89, 7.91, 23.673], [1.16, 5.665, 19.567], [6.356, 3.055, 18.376], [9.853, 3.099, 18.215], [9.795, 3.056, 16.006], [2.983, 6.896, 19.685], [4.639, 6.761, 23.253], [4.841, 6.93, 17.72], [1.228, 6.908, 17.961], [2.868, 4.37, 19.983], [6.385, 0.212, 23.613], [2.892, 5.465, 23.625], [1.069, 1.735, 17.735], [6.416, 1.607, 19.78], [2.863, 3.013, 16.278], [2.889, 9.345, 22.137], [6.375, 4.368, 20.0], [4.616, 4.37, 18.086], [6.389, 5.466, 23.631], [9.836, 1.642, 19.613], [8.139, 8.232, 21.863], [4.646, 9.523, 18.05], [8.136, 0.476, 19.54], [4.639, 2.981, 21.859], [9.896, 5.466, 23.634], [1.135, 1.507, 23.245], [1.069, 4.284, 18.065], [4.594, 0.426, 19.546], [6.402, 8.372, 18.275], [9.873, 6.849, 19.737], [9.89, 9.347, 22.139], [9.884, 0.212, 23.614], [8.141, 6.764, 23.259], [9.931, 8.306, 18.345], [6.388, 4.099, 22.156], [2.902, 9.612, 19.966], [2.886, 2.655, 23.674], [9.893, 7.91, 23.672], [6.778, 5.917, 15.316], [2.809, 7.616, 11.518], [8.209, 7.228, 15.773], [1.407, 1.851, 15.589], [5.187, 5.31, 16.265], [9.897, 5.564, 14.724], [8.06, 7.013, 17.83], [7.682, 2.233, 15.635], [9.561, 6.816, 13.142], [2.603, 5.156, 12.529], [6.901, 5.076, 13.537], [6.362, 9.603, 19.966], [7.992, 1.801, 17.687], [8.242, 3.597, 14.07], [1.118, 6.84, 15.909], [2.309, 9.37, 14.684], [4.467, 1.778, 16.058], [8.228, 9.518, 18.2], [6.876, 8.821, 16.167], [4.255, 9.906, 10.685], [3.774, 0.931, 13.368], [1.579, 7.351, 13.905], [9.884, 4.336, 19.974], [4.997, 3.913, 10.528], [1.584, 3.209, 11.934], [8.345, 0.227, 14.772], [9.93, 9.641, 20.035]]}, "run_times": ["melt and quench of 2 cells with the learned potential PET-MAD, 64 runs (171 atoms): 2,186 to 6,576 s each on 4 vCPUs (AMD EPYC, Intel Xeon).", "r²SCAN relaxation, 127 runs (171 atoms): 106 to 808 s each on 16 vCPUs (AMD EPYC, Intel Xeon).", "HSE06 single point, 4 runs (171 atoms): 643 to 748 s each on 16 vCPUs (AMD EPYC)."]}